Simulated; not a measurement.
{"formula": "Y2O3", "space_group": "C2/m", "property": "surface energy and band edges", "of": {"face": "(1 0 0)", "terminations": ["O, with Y at 0.10 Å beneath it as cut", "YO, with O at 0.43 Å beneath it as cut"]}, "method": {"name": "r²SCAN on a slab, with HSE06 for the band edges that are marked so", "program": "dft", "known_error": "In our tests on ten faces, ionisation energies were on average 0.4 eV off in HSE06 and 0.8 in r²SCAN, and up to 1.1 and 1.7 too low (MgO), and seven faces' affinities 0.3 and 0.4 eV off on average, and up to 0.9 and 1.2; the surface energy is untested."}, "notes": ["The band edges are the crystal's own, and leave out the face's states in the gap, which either side may hold.", "The cut breaks 16.6 Y–O (2.19 to 2.71 Å) bonds per nm², for the two new faces together.", "The slab's two sides differ, so its energy and stress are their means, and any pair of numbers is in the order of the terminations.", "The slab is bare and stoichiometric. A learned potential (PET-OMat) chose its cut and starting positions, from which r²SCAN relaxed it, with its middle held. A reconstruction may have been missed.", "The remaining notes are on the crystal's structure and ground state.", "A real form can lie above another if it is made at high pressure or temperature. DFT can also misrank two forms, as r²SCAN puts rutile above anatase, and hcp Co above bcc.", "The gap in r²SCAN is typically 20 to 30% too narrow, by our tests."], "caution": "Some of these results are doubtful; see the notes after them.", "values": {"mean_surface_energy_J_per_m2": 1.32, "ionisation_energy_eV": [5.57, 4.71], "electron_affinity_eV": [0.98, 0.12], "ionisation_energy_hse06_eV": [6.24, 5.32], "electron_affinity_hse06_eV": [0.63, -0.28], "filled_surface_states_above_valence_top_eV": 0.21, "empty_surface_states_below_conduction_bottom_eV": 0.88, "mean_tensile_surface_stress_averaged_over_directions_N_per_m": 0.9, "outer_atoms_move_out_from_slab_middle_A": [{"O": 0.06}, {"O": -0.06, "Y": -0.13}]}, "measured": ["Measured on Y2O3 (Ia-3): electron affinity 1.84 eV.", "Measured on Y2O3 (monoclinic, C2/m): mean surface energy 2.78 J/m² (surface enthalpy)."], "structure": {"cell": {"a": 13.947, "b": 3.489, "c": 8.613, "beta": 100.2}, "sites": [["Y", "4i", 0.1353, 0, 0.4875], ["Y", "4i", 0.1906, 0, 0.137], ["Y", "4i", 0.4671, 0, 0.1866], ["O", "2a", 0, 0, 0], ["O", "4i", 0.0291, 0, 0.6569], ["O", "4i", 0.2934, 0, 0.3767], ["O", "4i", 0.3254, 0, 0.0302], ["O", "4i", 0.3724, 0, 0.7177]], "relaxed_in": "r²SCAN", "starting_structure": "a calculated one from the Materials Project", "slab": {"atoms": 45, "thickness_A": 20.6, "surface_cell": {"a": 3.49, "b": 8.61, "gamma": 90.0}}}, "ground_state": {"method": "r²SCAN", "program": "dft", "energy_above_hull_meV_per_atom": 34, "magnetic_order": "none"}, "notes_on_the_results": {"notes": ["The lowest of the face's empty states lies only 1.00 eV under the lower of the two vacuum levels. If it's on that side, it may reach well outside the face.", "Another cut of this face gives 1.25 J/m².", "The remaining notes are on the crystal's structure and ground state.", "The crystal lies 34 meV per atom above another structure of this formula, a measured one (COD 1513300) in space group Ia-3."]}, "run_times": {"this_property": ["The learned potential PET-OMat, first guess at the structure, which DFT may not use (15 atoms): 14 s on 4 vCPUs (Intel Xeon).", "The learned potential PET-OMat, screening and relaxations of candidate slabs, 3 runs (at most 128 atoms): from 47 s (1 face) to 9.7 min (16 faces) on 16 vCPUs (AMD EPYC), summing to 12 min.", "r²SCAN relaxation in a fixed cell, 8 runs (cell with vacuum): from 8 s (30 atoms, 10 k-points, 5 steps) to 85 s (135 atoms, 4 k-points, 5 steps) on 16 vCPUs (AMD EPYC), summing to 4.2 min.", "r²SCAN single point, 7 runs: from 9 s (15 atoms, 60 k-points) to 30 s (30 atoms, 18 k-points, cell with vacuum) on 4 vCPUs (AMD EPYC), summing to 2.0 min.", "r²SCAN single point, 10 runs: from 6 s (30 atoms, 36 k-points) to 50 s (135 atoms, 6 k-points, cell with vacuum) on 16 vCPUs (AMD EPYC), summing to 3.5 min.", "r²SCAN single point with band energies, 4 runs (cell with vacuum): from 21 s (45 atoms, 12 k-points, bands at 25 k-points) to 1.9 min (135 atoms, 6 k-points, bands at 17 k-points) on 16 vCPUs (AMD EPYC), summing to 4.0 min.", "r²SCAN single point with band energies, 2 runs (15 atoms, 36 k-points, bands at 1 k-point): 6 to 7 s each on 4 vCPUs (AMD EPYC).", "HSE06 single point with band energies (15 atoms, 36 k-points, bands at 3 k-points): 24 s on 16 vCPUs (Intel Xeon).", "HSE06 single point, 4 runs (cell with vacuum): from 3.4 min (30 atoms, 8 k-points) to 50 min (60 atoms, 4 k-points) on 16 vCPUs (AMD EPYC), summing to 82 min.", "Together these used 29 vCPU-hours.", "These runs were for 4 cuts of its faces together."]}}